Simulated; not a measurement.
{"formula": "ScRh5Zn4", "space_group": "P4/mmm", "property": "orbital make-up of the electronic states", "method": {"name": "r²SCAN, with Löwdin's projections of the states", "program": "our DFT code", "known_error": "In our tests on 61 crystals, our DFT code and VASP agreed within 0.05 eV on a centre and 1 point on a share nine times in ten, but another choice of orbitals often changes a share by 10 to 60% of itself, and typically moves a centre by 0.1 eV, or by 0.3 for an early metal's d and 0.7 for a metal's p."}, "notes": ["Our DFT code projects the states on free atoms' orbitals, made orthogonal by Löwdin's method, and our own script averages over energy, so counts and shares are approximate.", "A shell's centre is the mean energy of the middle 80% of its filled states, over all its element's atoms, and its marks are the means around their 10% and 90% points. Its count includes its share of the bonds, so a formally empty shell has one too.", "In our tests against measurement (in arXiv:1505.05245 and arXiv:2007.11150), r²SCAN put the d states of Zn and Cd 1.6 to 3.2 eV too high.", "Energies are from the Fermi level, and states are counted down to −12 eV, or −17 for Sc 3d and Zn 3d. A shell may have gaps between its marks, so its centre is a mean and needn't be a level. Weight in a distant band can pull a mark far out, and the centre too.", "Densities of states are of both spins, and are converged to about 5%, except beside narrow peaks and in dips. Those at the Fermi level are averaged over about 0.1 eV, so beside a steep edge they take in its tail.", "The rest of the states lies in shells that aren't named, such as most elements' outer s, or in no orbital, as between the atoms. Most metals' empty p shells aren't projected on, so their neighbours' counts and shares take in part of that weight.", "The d shell of Sc is wide enough to take in part of the neighbours' states, so its weight in the filled states and at the Fermi level can be too high."], "values": {"filled_shells": {"Sc 3d": {"electrons_per_atom": 1.8, "centre_eV": -2.42, "lower_mark_eV": -4.1, "upper_mark_eV": -0.8}, "Rh 4d": {"electrons_per_atom": 8.7, "centre_eV": -2.07, "lower_mark_eV": -4.4, "upper_mark_eV": -0.6}, "Zn 3d": {"electrons_per_atom": 10.0, "centre_eV": -6.74, "lower_mark_eV": -7.1, "upper_mark_eV": -5.9}}, "states_at_the_fermi_level_per_eV_per_atom": 0.41, "mean_states_per_eV_per_atom_in_ranges_from_the_fermi_level": {"−1.5 to 0 eV": 1.19, "−0.3 to 0 eV": 0.56, "0 to 0.3 eV": 0.39, "0 to 1.5 eV": 0.27}, "shares_at_the_fermi_level_percent": {"Rh 4d": 69, "Sc 3d": 5, "Zn 3d": 2, "the rest": 25}, "states_at_the_fermi_level_per_eV_per_atom_of_its_element": {"Sc 3d": 0.19, "Rh 4d": 0.56, "Zn 3d": 0.018}}, "structure": {"cell": {"a": 3.063, "c": 14.82}, "sites": [["Sc", "1a", 0, 0, 0], ["Rh", "1d", 0.5, 0.5, 0.5], ["Rh", "2h", 0.5, 0.5, 0.1088], ["Rh", "2h", 0.5, 0.5, 0.3038], ["Zn", "2g", 0, 0, 0.2085], ["Zn", "2g", 0, 0, 0.4024]], "relaxed_in": "r²SCAN", "starting_structure": "a calculated one from the Alexandria database"}, "ground_state": {"method": "r²SCAN", "program": "our DFT code", "energy_above_hull_meV_per_atom": 33, "magnetic_order": "none"}, "notes_on_the_results": {"notes": ["Within 1.5 eV of the Fermi level the density of states, per eV and atom and averaged over about 0.1 eV, is highest (1.53) at −1.10 eV. Within 1.5 eV of the Fermi level it is lowest (0.17) at +0.85 eV."]}, "run_times": {"this_property": ["Our DFT code, r²SCAN single point with density of states (10 atoms, 432 k-points, 2,205-point k-mesh for the density of states): 20 s on 16 vCPUs (AMD EPYC)."]}}